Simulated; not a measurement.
{"material": "amorphous Si₀.₆Al₀.₄O₁.₈ on GaN", "family": "amorphous insulators on GaN and silicon carbide", "design": {"channel": "GaN", "host": "Si", "guest": "Al", "share": 0.4, "nitrogen": 0}, "what": "one periodic stack of amorphous Si₀.₆Al₀.₄O₁.₈ and GaN(0001), with two interfaces", "formula": "Al18Ga120H18N120O90Si27", "method": "Quenched from the melt with the learned potential PET-MAD, and partly relaxed in r²SCAN with the channel's inner planes held. The barriers use this stack's line-up, HSE06 edges for the channel, and dielectric-dependent PBE0 edges for the vibrating glass. The channel is two mirrored halves, whose backs are capped with hydrogen and face each other across a gap.", "check_against_measurements": {"summary": "Barriers for holes were compared with 18 photoemission values from three groups, mostly of simple oxides on GaN. A change of insulator within one group's values was 0.63 eV off, against 1.03 eV for predicting no change, but among the metal oxides alone it was hardly better than predicting no change. Barriers for electrons failed the same check (1.6 eV off, no better than no change), and oxynitrides, the interface's own dipole and the other properties are unchecked.", "properties": {"barrier for holes": {"bar": "missed, with an error in a change of 0.63 eV, where 0.5 was allowed and predicting no change gives 1.03", "least_change_taken_as_resolved": "0.65 eV"}}, "failed": {"barrier for electrons": "an error in a change of 1.63 eV, against a bar of 0.50 and 1.60 for predicting no change"}}, "caveats": ["The hybrid's gaps of these glasses can miss those of real films by about 2 eV either way. Silica's is 9.9 eV against a measured 8.9 (Afanas'ev and Stesmans, 2000), and MgO's barriers on GaN are 2.3 eV for holes and 0.1 for electrons, against a measured 1.2 and 2.8 (Supardan and colleagues, 2019)."], "caution": "Some of these results are doubtful; see the notes after them.", "against_photoemission": "This very pair wasn't compared. In the check's SiO₂ on GaN, the barrier for holes is within 0.1 eV of the median of 2 series of measurements (whose values span 1.2 eV). This design may miss by another amount.", "quench_ps": 13.8, "barriers_ev": {"electrons": 2.054, "holes": 3.497}, "r2scan_gap_at_one_k_point_ev": 1.557, "largest_force_left_ev_angstrom": 0.067, "structure_from_learned_potential": {"lattice_angstrom": [[9.567, 5.524, 0.0], [-9.567, 5.524, 0.0], [0.0, 0.0, 46.959]], "sites_fractional": [["Ga", 0.9985, 0.5006, 0.5966], ["Ga", 0.1636, 0.8499, 0.5978], ["Ga", 0.0091, 0.9935, 0.5948], ["Ga", 0.1637, 0.3367, 0.5965], ["Ga", 0.3443, 0.6636, 0.5987], ["Ga", 0.3335, 0.1821, 0.5974], ["Ga", 0.495, 0.5116, 0.5974], ["Ga", 0.6649, 0.8403, 0.6004], ["Ga", 0.4882, 0.9941, 0.5985], ["Ga", 0.6648, 0.3318, 0.599], ["Ga", 0.8289, 0.6643, 0.5944], ["Ga", 0.8282, 0.1524, 0.6004], ["N", 0.1719, 0.6747, 0.5885], ["N", 0.3318, 0.0116, 0.5841], ["N", 0.1628, 0.1704, 0.5828], ["N", 0.3284, 0.497, 0.5816], ["N", 0.4993, 0.8372, 0.5837], ["N", 0.5074, 0.3458, 0.5842], ["N", 0.6647, 0.6736, 0.5843], ["N", 0.8422, 0.9983, 0.5836], ["N", 0.6626, 0.1602, 0.5868], ["N", 0.8306, 0.495, 0.5835], ["N", 0.9957, 0.8245, 0.5802], ["N", 0.9887, 0.3281, 0.584], ["Ga", 0.1681, 0.6682, 0.5435], ["Ga", 0.3336, 0.0019, 0.5424], ["Ga", 0.1662, 0.1676, 0.5418], ["Ga", 0.333, 0.4994, 0.5412], ["Ga", 0.5007, 0.8341, 0.5426], ["Ga", 0.5017, 0.3356, 0.5427], ["Ga", 0.6659, 0.6682, 0.5425], ["Ga", 0.8344, 0.9999, 0.5425], ["Ga", 0.6668, 0.1657, 0.5436], ["Ga", 0.8325, 0.4985, 0.5421], ["Ga", 0.9997, 0.8325, 0.5403], ["Ga", 0.9977, 0.3315, 0.5426], ["N", 0.0, 0.5, 0.5286], ["N", 0.1667, 0.8333, 0.5286], ["N", 0.0, 0.0, 0.5286], ["N", 0.1667, 0.3333, 0.5286], ["N", 0.3333, 0.6667, 0.5286], ["N", 0.3333, 0.1667, 0.5286], ["N", 0.5, 0.5, 0.5286], ["N", 0.6667, 0.8333, 0.5286], ["N", 0.5, 0.0, 0.5286], ["N", 0.6667, 0.3333, 0.5286], ["N", 0.8333, 0.6667, 0.5286], ["N", 0.8333, 0.1667, 0.5286], ["Ga", 0.0, 0.5, 0.4869], ["Ga", 0.1667, 0.8333, 0.4869], ["Ga", 0.0, 0.0, 0.4869], ["Ga", 0.1667, 0.3333, 0.4869], ["Ga", 0.3333, 0.6667, 0.4869], ["Ga", 0.3333, 0.1667, 0.4869], ["Ga", 0.5, 0.5, 0.4869], ["Ga", 0.6667, 0.8333, 0.4869], ["Ga", 0.5, 0.0, 0.4869], ["Ga", 0.6667, 0.3333, 0.4869], ["Ga", 0.8333, 0.6667, 0.4869], ["Ga", 0.8333, 0.1667, 0.4869], ["N", 0.1667, 0.6667, 0.4732], ["N", 0.3333, 1.0, 0.4732], ["N", 0.1667, 0.1667, 0.4732], ["N", 0.3333, 0.5, 0.4732], ["N", 0.5, 0.8333, 0.4732], ["N", 0.5, 0.3333, 0.4732], ["N", 0.6667, 0.6667, 0.4732], ["N", 0.8333, 1.0, 0.4732], ["N", 0.6667, 0.1667, 0.4732], ["N", 0.8333, 0.5, 0.4732], ["N", 0.0, 0.8333, 0.4732], ["N", 1.0, 0.3333, 0.4732], ["Ga", 0.1667, 0.6667, 0.4316], ["Ga", 0.3333, 1.0, 0.4316], ["Ga", 0.1667, 0.1667, 0.4316], ["Ga", 0.3333, 0.5, 0.4316], ["Ga", 0.5, 0.8333, 0.4316], ["Ga", 0.5, 0.3333, 0.4316], ["Ga", 0.6667, 0.6667, 0.4316], ["Ga", 0.8333, 1.0, 0.4316], ["Ga", 0.6667, 0.1667, 0.4316], ["Ga", 0.8333, 0.5, 0.4316], ["Ga", 0.0, 0.8333, 0.4316], ["Ga", 1.0, 0.3333, 0.4316], ["N", 0.0, 0.5, 0.4179], ["N", 0.1667, 0.8333, 0.4179], ["N", 0.0, 0.0, 0.4179], ["N", 0.1667, 0.3333, 0.4179], ["N", 0.3333, 0.6667, 0.4179], ["N", 0.3333, 0.1667, 0.4179], ["N", 0.5, 0.5, 0.4179], ["N", 0.6667, 0.8333, 0.4179], ["N", 0.5, 0.0, 0.4179], ["N", 0.6667, 0.3333, 0.4179], ["N", 0.8333, 0.6667, 0.4179], ["N", 0.8333, 0.1667, 0.4179], ["Ga", 0.0, 0.5, 0.3763], ["Ga", 0.1667, 0.8333, 0.3763], ["Ga", 0.0, 0.0, 0.3763], ["Ga", 0.1667, 0.3333, 0.3763], ["Ga", 0.3333, 0.6667, 0.3763], ["Ga", 0.3333, 0.1667, 0.3763], ["Ga", 0.5, 0.5, 0.3763], ["Ga", 0.6667, 0.8333, 0.3763], ["Ga", 0.5, 0.0, 0.3763], ["Ga", 0.6667, 0.3333, 0.3763], ["Ga", 0.8333, 0.6667, 0.3763], ["Ga", 0.8333, 0.1667, 0.3763], ["N", 0.1667, 0.6667, 0.3626], ["N", 0.3333, 1.0, 0.3626], ["N", 0.1667, 0.1667, 0.3626], ["N", 0.3333, 0.5, 0.3626], ["N", 0.5, 0.8333, 0.3626], ["N", 0.5, 0.3333, 0.3626], ["N", 0.6667, 0.6667, 0.3626], ["N", 0.8333, 1.0, 0.3626], ["N", 0.6667, 0.1667, 0.3626], ["N", 0.8333, 0.5, 0.3626], ["N", 0.0, 0.8333, 0.3626], ["N", 1.0, 0.3333, 0.3626], ["H", 0.3333, 1.0, 0.3409], ["H", 0.1667, 0.1667, 0.3409], ["H", 0.3333, 0.5, 0.3409], ["H", 0.5, 0.8333, 0.3409], ["H", 0.6667, 0.6667, 0.3409], ["H", 0.6667, 0.1667, 0.3409], ["H", 0.8333, 0.5, 0.3409], ["H", 0.0, 0.8333, 0.3409], ["H", 1.0, 0.3333, 0.3409], ["Ga", 0.9944, 0.4859, 0.0006], ["Ga", 0.1686, 0.828, 0.0005], ["Ga", 0.0138, 0.0038, 0.9975], ["Ga", 0.1736, 0.3346, 0.998], ["Ga", 0.3318, 0.6651, 0.0012], ["Ga", 0.339, 0.1708, 0.9991], ["Ga", 0.5019, 0.5036, 0.0004], ["Ga", 0.6694, 0.836, 0.9995], ["Ga", 0.5182, 0.008, 0.0016], ["Ga", 0.6721, 0.3425, 0.0003], ["Ga", 0.8417, 0.6716, 0.0015], ["Ga", 0.8326, 0.1799, 0.9969], ["N", 0.1602, 0.6585, 0.0142], ["N", 0.3422, 0.0015, 0.0117], ["N", 0.1739, 0.1684, 0.0134], ["N", 0.3378, 0.501, 0.0142], ["N", 0.5034, 0.8348, 0.0142], ["N", 0.5052, 0.3392, 0.0139], ["N", 0.6706, 0.6705, 0.013], ["N", 0.8412, 0.0063, 0.0098], ["N", 0.6727, 0.1806, 0.0152], ["N", 0.8365, 0.5034, 0.0145], ["N", 0.0058, 0.8378, 0.0145], ["N", 0.0071, 0.3279, 0.0146], ["Ga", 0.1652, 0.6651, 0.0553], ["Ga", 0.3346, 0.0007, 0.0544], ["Ga", 0.1673, 0.1672, 0.0545], ["Ga", 0.3332, 0.4991, 0.0551], ["Ga", 0.5004, 0.8331, 0.0554], ["Ga", 0.5008, 0.334, 0.0552], ["Ga", 0.6668, 0.6672, 0.055], ["Ga", 0.8358, 0.0021, 0.0533], ["Ga", 0.6684, 0.1691, 0.0559], ["Ga", 0.8339, 0.5001, 0.0556], ["Ga", 0.0009, 0.8347, 0.0553], ["Ga", 0.0012, 0.3321, 0.0551], ["N", 0.0, 0.5, 0.0689], ["N", 0.1667, 0.8333, 0.0689], ["N", 0.0, 0.0, 0.0689], ["N", 0.1667, 0.3333, 0.0689], ["N", 0.3333, 0.6667, 0.0689], ["N", 0.3333, 0.1667, 0.0689], ["N", 0.5, 0.5, 0.0689], ["N", 0.6667, 0.8333, 0.0689], ["N", 0.5, 0.0, 0.0689], ["N", 0.6667, 0.3333, 0.0689], ["N", 0.8333, 0.6667, 0.0689], ["N", 0.8333, 0.1667, 0.0689], ["Ga", 0.0, 0.5, 0.1106], ["Ga", 0.1667, 0.8333, 0.1106], ["Ga", 0.0, 0.0, 0.1106], ["Ga", 0.1667, 0.3333, 0.1106], ["Ga", 0.3333, 0.6667, 0.1106], ["Ga", 0.3333, 0.1667, 0.1106], ["Ga", 0.5, 0.5, 0.1106], ["Ga", 0.6667, 0.8333, 0.1106], ["Ga", 0.5, 0.0, 0.1106], ["Ga", 0.6667, 0.3333, 0.1106], ["Ga", 0.8333, 0.6667, 0.1106], ["Ga", 0.8333, 0.1667, 0.1106], ["N", 0.1667, 0.6667, 0.1242], ["N", 0.3333, 1.0, 0.1242], ["N", 0.1667, 0.1667, 0.1242], ["N", 0.3333, 0.5, 0.1242], ["N", 0.5, 0.8333, 0.1242], ["N", 0.5, 0.3333, 0.1242], ["N", 0.6667, 0.6667, 0.1242], ["N", 0.8333, 1.0, 0.1242], ["N", 0.6667, 0.1667, 0.1242], ["N", 0.8333, 0.5, 0.1242], ["N", 0.0, 0.8333, 0.1242], ["N", 1.0, 0.3333, 0.1242], ["Ga", 0.1667, 0.6667, 0.1659], ["Ga", 0.3333, 1.0, 0.1659], ["Ga", 0.1667, 0.1667, 0.1659], ["Ga", 0.3333, 0.5, 0.1659], ["Ga", 0.5, 0.8333, 0.1659], ["Ga", 0.5, 0.3333, 0.1659], ["Ga", 0.6667, 0.6667, 0.1659], ["Ga", 0.8333, 1.0, 0.1659], ["Ga", 0.6667, 0.1667, 0.1659], ["Ga", 0.8333, 0.5, 0.1659], ["Ga", 0.0, 0.8333, 0.1659], ["Ga", 1.0, 0.3333, 0.1659], ["N", 0.0, 0.5, 0.1796], ["N", 0.1667, 0.8333, 0.1796], ["N", 0.0, 0.0, 0.1796], ["N", 0.1667, 0.3333, 0.1796], ["N", 0.3333, 0.6667, 0.1796], ["N", 0.3333, 0.1667, 0.1796], ["N", 0.5, 0.5, 0.1796], ["N", 0.6667, 0.8333, 0.1796], ["N", 0.5, 0.0, 0.1796], ["N", 0.6667, 0.3333, 0.1796], ["N", 0.8333, 0.6667, 0.1796], ["N", 0.8333, 0.1667, 0.1796], ["Ga", 0.0, 0.5, 0.2212], ["Ga", 0.1667, 0.8333, 0.2212], ["Ga", 0.0, 0.0, 0.2212], ["Ga", 0.1667, 0.3333, 0.2212], ["Ga", 0.3333, 0.6667, 0.2212], ["Ga", 0.3333, 0.1667, 0.2212], ["Ga", 0.5, 0.5, 0.2212], ["Ga", 0.6667, 0.8333, 0.2212], ["Ga", 0.5, 0.0, 0.2212], ["Ga", 0.6667, 0.3333, 0.2212], ["Ga", 0.8333, 0.6667, 0.2212], ["Ga", 0.8333, 0.1667, 0.2212], ["N", 0.1667, 0.6667, 0.2349], ["N", 0.3333, 1.0, 0.2349], ["N", 0.1667, 0.1667, 0.2349], ["N", 0.3333, 0.5, 0.2349], ["N", 0.5, 0.8333, 0.2349], ["N", 0.5, 0.3333, 0.2349], ["N", 0.6667, 0.6667, 0.2349], ["N", 0.8333, 1.0, 0.2349], ["N", 0.6667, 0.1667, 0.2349], ["N", 0.8333, 0.5, 0.2349], ["N", 0.0, 0.8333, 0.2349], ["N", 1.0, 0.3333, 0.2349], ["H", 0.3333, 1.0, 0.2566], ["H", 0.1667, 0.1667, 0.2566], ["H", 0.3333, 0.5, 0.2566], ["H", 0.5, 0.8333, 0.2566], ["H", 0.6667, 0.6667, 0.2566], ["H", 0.6667, 0.1667, 0.2566], ["H", 0.8333, 0.5, 0.2566], ["H", 0.0, 0.8333, 0.2566], ["H", 1.0, 0.3333, 0.2566], ["Si", 0.1206, 0.9119, 0.9425], ["Si", 0.6331, 0.3037, 0.6718], ["O", 0.148, 0.4948, 0.9194], ["O", 0.018, 0.1079, 0.7898], ["O", 0.2047, 0.4098, 0.7278], ["Si", 0.3543, 0.9213, 0.9132], ["Si", 0.5306, 0.563, 0.8376], ["Al", 0.079, 0.5877, 0.9027], ["O", 0.6611, 0.796, 0.728], ["Al", 0.3067, 0.8806, 0.8268], ["Al", 0.2404, 0.5135, 0.7562], ["O", 0.6604, 0.3146, 0.8576], ["Si", 0.0091, 0.001, 0.815], ["Al", 0.886, 0.5805, 0.655], ["O", 0.5166, 0.8467, 0.674], ["O", 0.9508, 0.237, 0.8257], ["O", 0.5207, 0.4974, 0.9589], ["O", 0.2232, 0.0474, 0.6803], ["O", 0.8592, 0.4549, 0.7537], ["O", 0.4534, 0.019, 0.8877], ["O", 0.6002, 0.7306, 0.8325], ["Si", 0.2176, 0.418, 0.6938], ["Si", 0.1248, 0.7386, 0.6955], ["Si", 0.3076, 0.0271, 0.708], ["Al", 0.6094, 0.0309, 0.7026], ["O", 0.2147, 0.2819, 0.6819], ["O", 0.9768, 0.8542, 0.8008], ["O", 0.6764, 0.206, 0.6893], ["Al", 0.5884, 0.6526, 0.935], ["O", 0.3583, 0.2232, 0.7998], ["Si", 0.3206, 0.1499, 0.8319], ["O", 0.8242, 0.1355, 0.873], ["Si", 0.7343, 0.448, 0.8367], ["O", 0.7222, 0.646, 0.9165], ["O", 0.8907, 0.3591, 0.9701], ["O", 0.2432, 0.7428, 0.6747], ["O", 0.0006, 0.8118, 0.919], ["O", 0.7618, 0.2491, 0.9146], ["Al", 0.8282, 0.914, 0.71], ["O", 0.1957, 0.3383, 0.9606], ["Si", 0.0323, 0.6477, 0.8452], ["O", 0.8647, 0.5895, 0.8499], ["O", 0.4064, 0.0664, 0.8348], ["O", 0.6166, 0.248, 0.7682], ["O", 0.742, 0.4835, 0.6807], ["Al", 0.3262, 0.3656, 0.7936], ["Al", 0.0542, 0.9246, 0.6625], ["O", 0.1583, 0.8088, 0.849], ["O", 0.2343, 0.8927, 0.7935], ["Si", 0.0098, 0.5849, 0.7472], ["O", 0.8456, 0.6587, 0.9635], ["Al", 0.8093, 0.3767, 0.9398], ["O", 0.9307, 0.9364, 0.7395], ["O", 0.0282, 0.5989, 0.7129], ["O", 0.3931, 0.9267, 0.634], ["Al", 0.3199, 0.2319, 0.666], ["O", 0.7857, 0.3943, 0.809], ["O", 0.3343, 0.2654, 0.6304], ["Si", 0.5727, 0.8479, 0.8172], ["O", 0.6677, 0.3162, 0.6383], ["O", 0.1021, 0.9551, 0.6267], ["O", 0.168, 0.3701, 0.7841], ["O", 0.7682, 0.0296, 0.6958], ["O", 0.0702, 0.0027, 0.9604], ["Si", 0.5049, 0.3469, 0.9469], ["O", 0.6259, 0.4983, 0.8259], ["O", 0.3199, 0.6627, 0.9643], ["O", 0.4402, 0.6302, 0.7535], ["O", 0.8795, 0.2583, 0.7753], ["Al", 0.8295, 0.0442, 0.6602], ["O", 0.4952, 0.3446, 0.9119], ["O", 0.4593, 0.6505, 0.9151], ["O", 0.3835, 0.2113, 0.9614], ["Al", 0.8559, 0.7624, 0.7488], ["Si", 0.8652, 0.6696, 0.9299], ["O", 0.4874, 0.5066, 0.8699], ["O", 0.0693, 0.4069, 0.6825], ["O", 0.533, 0.9333, 0.7347], ["Al", 0.3138, 0.6452, 0.9289], ["O", 0.3653, 0.1305, 0.7345], ["Si", 0.0715, 0.7824, 0.7926], ["O", 0.8267, 0.7072, 0.7119], ["Al", 0.4943, 0.6753, 0.6644], ["Al", 0.4564, 0.2362, 0.7635], ["O", 0.8953, 0.9826, 0.8383], ["Si", 0.0284, 0.3802, 0.6497], ["Si", 0.8245, 0.1487, 0.9073], ["O", 0.481, 0.2741, 0.6802], ["O", 0.6315, 0.8053, 0.9585], ["Si", 0.6138, 0.936, 0.9444], ["O", 0.0202, 0.749, 0.6719], ["O", 0.7177, 0.9658, 0.6314], ["O", 0.4731, 0.6533, 0.6265], ["O", 0.9731, 0.1994, 0.9205], ["O", 0.6412, 0.6625, 0.6721], ["O", 0.1494, 0.5992, 0.7603], ["O", 0.2488, 0.75, 0.9081], ["Si", 0.549, 0.5576, 0.7495], ["O", 0.4172, 0.8157, 0.8231], ["O", 0.602, 0.8522, 0.7827], ["Si", 0.3925, 0.8762, 0.6658], ["O", 0.7163, 0.9891, 0.9177], ["O", 0.2509, 0.3238, 0.8993], ["O", 0.1524, 0.8115, 0.9623], ["O", 0.3515, 0.5596, 0.6836], ["O", 0.4419, 0.3996, 0.7638], ["O", 0.0359, 0.6403, 0.8096], ["Si", 0.5634, 0.8211, 0.7496], ["Si", 0.8365, 0.0914, 0.8421], ["O", 0.46, 0.9101, 0.9361], ["O", 0.9116, 0.5462, 0.9211], ["Si", 0.9993, 0.2452, 0.793], ["O", 0.3893, 0.4895, 0.8186], ["O", 0.6959, 0.6388, 0.7656], ["O", 0.2627, 0.9918, 0.9226], ["O", 0.6549, 0.3578, 0.9571], ["O", 0.1628, 0.4276, 0.6298], ["O", 0.5629, 0.5047, 0.7182], ["O", 0.6827, 0.0078, 0.8275], ["O", 0.9219, 0.9576, 0.6736], ["O", 0.9972, 0.7214, 0.7602], ["O", 0.6581, 0.047, 0.9706], ["O", 0.1909, 0.8685, 0.7173], ["Al", 0.512, 0.1651, 0.8674], ["O", 0.9657, 0.4858, 0.64], ["Si", 0.6885, 0.5916, 0.6956], ["O", 0.062, 0.5538, 0.8666], ["Si", 0.3982, 0.3634, 0.8876], ["Si", 0.7795, 0.333, 0.7777], ["O", 0.4255, 0.9992, 0.6907], ["O", 0.3858, 0.2395, 0.862], ["Al", 0.1413, 0.3307, 0.9263], ["O", 0.8364, 0.6635, 0.6322], ["O", 0.912, 0.214, 0.6424], ["O", 0.1555, 0.0713, 0.8327]]}, "structure_after_r2scan": {"lattice_angstrom": [[9.567, 5.524, 0.0], [-9.567, 5.524, 0.0], [0.0, 0.0, 46.959]], "sites_fractional": [["Ga", 0.9963, 0.4994, 0.5967], ["Ga", 0.161, 0.8466, 0.5978], ["Ga", 0.0069, 0.9913, 0.5955], ["Ga", 0.1624, 0.334, 0.596], ["Ga", 0.3425, 0.6613, 0.5987], ["Ga", 0.3318, 0.1792, 0.5976], ["Ga", 0.4923, 0.511, 0.5978], ["Ga", 0.6659, 0.8378, 0.5999], ["Ga", 0.4857, 0.9897, 0.5985], ["Ga", 0.6609, 0.3283, 0.5989], ["Ga", 0.8264, 0.6613, 0.5947], ["Ga", 0.8323, 0.1604, 0.5983], ["N", 0.1697, 0.6725, 0.5888], ["N", 0.3301, 0.0085, 0.5844], ["N", 0.1608, 0.1672, 0.5829], ["N", 0.3255, 0.4947, 0.5813], ["N", 0.4985, 0.8339, 0.5839], ["N", 0.5043, 0.3444, 0.5846], ["N", 0.663, 0.6712, 0.5842], ["N", 0.8408, 0.0003, 0.5843], ["N", 0.6606, 0.1576, 0.5864], ["N", 0.8281, 0.4919, 0.5835], ["N", 0.9931, 0.8228, 0.5804], ["N", 0.9905, 0.3309, 0.5832], ["Ga", 0.1679, 0.668, 0.5434], ["Ga", 0.3333, 0.0017, 0.5425], ["Ga", 0.166, 0.1671, 0.5418], ["Ga", 0.3328, 0.4993, 0.5411], ["Ga", 0.5005, 0.8337, 0.5426], ["Ga", 0.5012, 0.3357, 0.5428], ["Ga", 0.6656, 0.6677, 0.5425], ["Ga", 0.8345, 1.0, 0.5426], ["Ga", 0.666, 0.1652, 0.5433], ["Ga", 0.8322, 0.4983, 0.5421], ["Ga", 0.9993, 0.8322, 0.5404], ["Ga", 0.9985, 0.3325, 0.542], ["N", 0.0, 0.5, 0.5286], ["N", 0.1667, 0.8333, 0.5286], ["N", 0.0, 0.0, 0.5286], ["N", 0.1667, 0.3333, 0.5286], ["N", 0.3333, 0.6667, 0.5286], ["N", 0.3333, 0.1667, 0.5286], ["N", 0.5, 0.5, 0.5286], ["N", 0.6667, 0.8333, 0.5286], ["N", 0.5, 0.0, 0.5286], ["N", 0.6667, 0.3333, 0.5286], ["N", 0.8333, 0.6667, 0.5286], ["N", 0.8333, 0.1667, 0.5286], ["Ga", 0.0, 0.5, 0.4869], ["Ga", 0.1667, 0.8333, 0.4869], ["Ga", 0.0, 0.0, 0.4869], ["Ga", 0.1667, 0.3333, 0.4869], ["Ga", 0.3333, 0.6667, 0.4869], ["Ga", 0.3333, 0.1667, 0.4869], ["Ga", 0.5, 0.5, 0.4869], ["Ga", 0.6667, 0.8333, 0.4869], ["Ga", 0.5, 0.0, 0.4869], ["Ga", 0.6667, 0.3333, 0.4869], ["Ga", 0.8333, 0.6667, 0.4869], ["Ga", 0.8333, 0.1667, 0.4869], ["N", 0.1667, 0.6667, 0.4732], ["N", 0.3333, 1.0, 0.4732], ["N", 0.1667, 0.1667, 0.4732], ["N", 0.3333, 0.5, 0.4732], ["N", 0.5, 0.8333, 0.4732], ["N", 0.5, 0.3333, 0.4732], ["N", 0.6667, 0.6667, 0.4732], ["N", 0.8333, 1.0, 0.4732], ["N", 0.6667, 0.1667, 0.4732], ["N", 0.8333, 0.5, 0.4732], ["N", 0.0, 0.8333, 0.4732], ["N", 1.0, 0.3333, 0.4732], ["Ga", 0.1667, 0.6667, 0.4316], ["Ga", 0.3333, 1.0, 0.4316], ["Ga", 0.1667, 0.1667, 0.4316], ["Ga", 0.3333, 0.5, 0.4316], ["Ga", 0.5, 0.8333, 0.4316], ["Ga", 0.5, 0.3333, 0.4316], ["Ga", 0.6667, 0.6667, 0.4316], ["Ga", 0.8333, 1.0, 0.4316], ["Ga", 0.6667, 0.1667, 0.4316], ["Ga", 0.8333, 0.5, 0.4316], ["Ga", 0.0, 0.8333, 0.4316], ["Ga", 1.0, 0.3333, 0.4316], ["N", 0.0, 0.5, 0.4179], ["N", 0.1667, 0.8333, 0.4179], ["N", 0.0, 0.0, 0.4179], ["N", 0.1667, 0.3333, 0.4179], ["N", 0.3333, 0.6667, 0.4179], ["N", 0.3333, 0.1667, 0.4179], ["N", 0.5, 0.5, 0.4179], ["N", 0.6667, 0.8333, 0.4179], ["N", 0.5, 0.0, 0.4179], ["N", 0.6667, 0.3333, 0.4179], ["N", 0.8333, 0.6667, 0.4179], ["N", 0.8333, 0.1667, 0.4179], ["Ga", 0.0, 0.5, 0.3763], ["Ga", 0.1667, 0.8333, 0.3763], ["Ga", 0.0, 0.0, 0.3763], ["Ga", 0.1667, 0.3333, 0.3763], ["Ga", 0.3333, 0.6667, 0.3763], ["Ga", 0.3333, 0.1667, 0.3763], ["Ga", 0.5, 0.5, 0.3763], ["Ga", 0.6667, 0.8333, 0.3763], ["Ga", 0.5, 0.0, 0.3763], ["Ga", 0.6667, 0.3333, 0.3763], ["Ga", 0.8333, 0.6667, 0.3763], ["Ga", 0.8333, 0.1667, 0.3763], ["N", 0.1667, 0.6667, 0.3626], ["N", 0.3333, 1.0, 0.3626], ["N", 0.1667, 0.1667, 0.3626], ["N", 0.3333, 0.5, 0.3626], ["N", 0.5, 0.8333, 0.3626], ["N", 0.5, 0.3333, 0.3626], ["N", 0.6667, 0.6667, 0.3626], ["N", 0.8333, 1.0, 0.3626], ["N", 0.6667, 0.1667, 0.3626], ["N", 0.8333, 0.5, 0.3626], ["N", 0.0, 0.8333, 0.3626], ["N", 1.0, 0.3333, 0.3626], ["H", 0.3333, 1.0, 0.3409], ["H", 0.1667, 0.1667, 0.3409], ["H", 0.3333, 0.5, 0.3409], ["H", 0.5, 0.8333, 0.3409], ["H", 0.6667, 0.6667, 0.3409], ["H", 0.6667, 0.1667, 0.3409], ["H", 0.8333, 0.5, 0.3409], ["H", 0.0, 0.8333, 0.3409], ["H", 1.0, 0.3333, 0.3409], ["Ga", 0.9944, 0.4854, 0.0006], ["Ga", 0.1673, 0.8272, 0.0007], ["Ga", 0.0128, 0.0029, 0.9975], ["Ga", 0.1718, 0.3328, 0.998], ["Ga", 0.3298, 0.6632, 0.0011], ["Ga", 0.3379, 0.1689, 0.9996], ["Ga", 0.5016, 0.502, 0.0008], ["Ga", 0.6676, 0.8344, 0.9997], ["Ga", 0.5163, 0.0063, 0.0016], ["Ga", 0.6713, 0.3408, 0.0006], ["Ga", 0.8408, 0.6707, 0.0017], ["Ga", 0.833, 0.1796, 0.9977], ["N", 0.1597, 0.6582, 0.0142], ["N", 0.341, 0.0001, 0.0118], ["N", 0.1729, 0.1672, 0.0135], ["N", 0.3368, 0.4991, 0.0139], ["N", 0.5015, 0.8327, 0.0141], ["N", 0.5047, 0.3378, 0.014], ["N", 0.6698, 0.6696, 0.0131], ["N", 0.8397, 0.0055, 0.0096], ["N", 0.6719, 0.1785, 0.0152], ["N", 0.8361, 0.5023, 0.0144], ["N", 0.0046, 0.8369, 0.0145], ["N", 0.007, 0.3281, 0.0148], ["Ga", 0.165, 0.665, 0.0553], ["Ga", 0.3344, 0.0003, 0.0545], ["Ga", 0.1671, 0.1671, 0.0546], ["Ga", 0.3329, 0.4988, 0.0551], ["Ga", 0.4999, 0.8327, 0.0554], ["Ga", 0.5006, 0.3339, 0.0554], ["Ga", 0.6667, 0.667, 0.0551], ["Ga", 0.8356, 0.0019, 0.0535], ["Ga", 0.6682, 0.1689, 0.056], ["Ga", 0.8339, 0.5001, 0.0556], ["Ga", 0.0007, 0.8346, 0.0554], ["Ga", 0.0014, 0.3324, 0.0553], ["N", 0.0, 0.5, 0.0689], ["N", 0.1667, 0.8333, 0.0689], ["N", 0.0, 0.0, 0.0689], ["N", 0.1667, 0.3333, 0.0689], ["N", 0.3333, 0.6667, 0.0689], ["N", 0.3333, 0.1667, 0.0689], ["N", 0.5, 0.5, 0.0689], ["N", 0.6667, 0.8333, 0.0689], ["N", 0.5, 0.0, 0.0689], ["N", 0.6667, 0.3333, 0.0689], ["N", 0.8333, 0.6667, 0.0689], ["N", 0.8333, 0.1667, 0.0689], ["Ga", 0.0, 0.5, 0.1106], ["Ga", 0.1667, 0.8333, 0.1106], ["Ga", 0.0, 0.0, 0.1106], ["Ga", 0.1667, 0.3333, 0.1106], ["Ga", 0.3333, 0.6667, 0.1106], ["Ga", 0.3333, 0.1667, 0.1106], ["Ga", 0.5, 0.5, 0.1106], ["Ga", 0.6667, 0.8333, 0.1106], ["Ga", 0.5, 0.0, 0.1106], ["Ga", 0.6667, 0.3333, 0.1106], ["Ga", 0.8333, 0.6667, 0.1106], ["Ga", 0.8333, 0.1667, 0.1106], ["N", 0.1667, 0.6667, 0.1242], ["N", 0.3333, 1.0, 0.1242], ["N", 0.1667, 0.1667, 0.1242], ["N", 0.3333, 0.5, 0.1242], ["N", 0.5, 0.8333, 0.1242], ["N", 0.5, 0.3333, 0.1242], ["N", 0.6667, 0.6667, 0.1242], ["N", 0.8333, 1.0, 0.1242], ["N", 0.6667, 0.1667, 0.1242], ["N", 0.8333, 0.5, 0.1242], ["N", 0.0, 0.8333, 0.1242], ["N", 1.0, 0.3333, 0.1242], ["Ga", 0.1667, 0.6667, 0.1659], ["Ga", 0.3333, 1.0, 0.1659], ["Ga", 0.1667, 0.1667, 0.1659], ["Ga", 0.3333, 0.5, 0.1659], ["Ga", 0.5, 0.8333, 0.1659], ["Ga", 0.5, 0.3333, 0.1659], ["Ga", 0.6667, 0.6667, 0.1659], ["Ga", 0.8333, 1.0, 0.1659], ["Ga", 0.6667, 0.1667, 0.1659], ["Ga", 0.8333, 0.5, 0.1659], ["Ga", 0.0, 0.8333, 0.1659], ["Ga", 1.0, 0.3333, 0.1659], ["N", 0.0, 0.5, 0.1796], ["N", 0.1667, 0.8333, 0.1796], ["N", 0.0, 0.0, 0.1796], ["N", 0.1667, 0.3333, 0.1796], ["N", 0.3333, 0.6667, 0.1796], ["N", 0.3333, 0.1667, 0.1796], ["N", 0.5, 0.5, 0.1796], ["N", 0.6667, 0.8333, 0.1796], ["N", 0.5, 0.0, 0.1796], ["N", 0.6667, 0.3333, 0.1796], ["N", 0.8333, 0.6667, 0.1796], ["N", 0.8333, 0.1667, 0.1796], ["Ga", 0.0, 0.5, 0.2212], ["Ga", 0.1667, 0.8333, 0.2212], ["Ga", 0.0, 0.0, 0.2212], ["Ga", 0.1667, 0.3333, 0.2212], ["Ga", 0.3333, 0.6667, 0.2212], ["Ga", 0.3333, 0.1667, 0.2212], ["Ga", 0.5, 0.5, 0.2212], ["Ga", 0.6667, 0.8333, 0.2212], ["Ga", 0.5, 0.0, 0.2212], ["Ga", 0.6667, 0.3333, 0.2212], ["Ga", 0.8333, 0.6667, 0.2212], ["Ga", 0.8333, 0.1667, 0.2212], ["N", 0.1667, 0.6667, 0.2349], ["N", 0.3333, 1.0, 0.2349], ["N", 0.1667, 0.1667, 0.2349], ["N", 0.3333, 0.5, 0.2349], ["N", 0.5, 0.8333, 0.2349], ["N", 0.5, 0.3333, 0.2349], ["N", 0.6667, 0.6667, 0.2349], ["N", 0.8333, 1.0, 0.2349], ["N", 0.6667, 0.1667, 0.2349], ["N", 0.8333, 0.5, 0.2349], ["N", 0.0, 0.8333, 0.2349], ["N", 1.0, 0.3333, 0.2349], ["H", 0.3333, 1.0, 0.2566], ["H", 0.1667, 0.1667, 0.2566], ["H", 0.3333, 0.5, 0.2566], ["H", 0.5, 0.8333, 0.2566], ["H", 0.6667, 0.6667, 0.2566], ["H", 0.6667, 0.1667, 0.2566], ["H", 0.8333, 0.5, 0.2566], ["H", 0.0, 0.8333, 0.2566], ["H", 1.0, 0.3333, 0.2566], ["Si", 0.1142, 0.906, 0.9425], ["Si", 0.6213, 0.286, 0.6713], ["O", 0.1382, 0.4835, 0.9188], ["O", 0.0032, 0.0931, 0.79], ["O", 0.1896, 0.3977, 0.7279], ["Si", 0.3447, 0.9095, 0.9131], ["Si", 0.5169, 0.548, 0.837], ["Al", 0.0691, 0.5769, 0.9025], ["O", 0.6577, 0.7873, 0.728], ["Al", 0.291, 0.8653, 0.8264], ["Al", 0.2268, 0.5003, 0.7563], ["O", 0.6455, 0.3006, 0.8569], ["Si", 0.9935, 0.9863, 0.8155], ["Al", 0.8761, 0.566, 0.6555], ["O", 0.5043, 0.8327, 0.6753], ["O", 0.9357, 0.2227, 0.8256], ["O", 0.515, 0.4909, 0.959], ["O", 0.2113, 0.0312, 0.6814], ["O", 0.8451, 0.4389, 0.7534], ["O", 0.4451, 0.0062, 0.8876], ["O", 0.5847, 0.7153, 0.832], ["Si", 0.2053, 0.4031, 0.6939], ["Si", 0.1141, 0.723, 0.6956], ["Si", 0.2953, 0.0097, 0.7087], ["Al", 0.5961, 0.0112, 0.7018], ["O", 0.2083, 0.2678, 0.6835], ["O", 0.9629, 0.84, 0.8014], ["O", 0.6634, 0.1864, 0.6883], ["Al", 0.5808, 0.6448, 0.9352], ["O", 0.3426, 0.2064, 0.8002], ["Si", 0.3049, 0.1346, 0.8326], ["O", 0.8013, 0.1219, 0.8722], ["Si", 0.7202, 0.4341, 0.8361], ["O", 0.715, 0.6394, 0.9165], ["O", 0.8874, 0.3551, 0.9702], ["O", 0.231, 0.7292, 0.6741], ["O", 0.9939, 0.8056, 0.9191], ["O", 0.7569, 0.2431, 0.9148], ["Al", 0.8239, 0.9126, 0.711], ["O", 0.1794, 0.3248, 0.9603], ["Si", 0.0172, 0.6348, 0.8451], ["O", 0.8493, 0.576, 0.8495], ["O", 0.3902, 0.0505, 0.8351], ["O", 0.6017, 0.2326, 0.7686], ["O", 0.7299, 0.4638, 0.6803], ["Al", 0.3089, 0.3476, 0.7939], ["Al", 0.0438, 0.9106, 0.6632], ["O", 0.1432, 0.7961, 0.8488], ["O", 0.219, 0.878, 0.7932], ["Si", 0.996, 0.5696, 0.7472], ["O", 0.8385, 0.6554, 0.9635], ["Al", 0.8042, 0.3701, 0.9401], ["O", 0.923, 0.9172, 0.7395], ["O", 0.0194, 0.5823, 0.7129], ["O", 0.3887, 0.9149, 0.634], ["Al", 0.3104, 0.216, 0.6669], ["O", 0.7742, 0.3813, 0.8087], ["O", 0.3267, 0.2492, 0.6316], ["Si", 0.5571, 0.832, 0.8165], ["O", 0.6536, 0.2974, 0.6378], ["O", 0.092, 0.9461, 0.6277], ["O", 0.1529, 0.3552, 0.7841], ["O", 0.7602, 0.0195, 0.6958], ["O", 0.0644, 0.9977, 0.9602], ["Si", 0.4999, 0.3408, 0.9471], ["O", 0.6117, 0.4836, 0.8249], ["O", 0.3032, 0.6479, 0.9644], ["O", 0.429, 0.6152, 0.7526], ["O", 0.8639, 0.2419, 0.7752], ["Al", 0.8193, 0.0258, 0.66], ["O", 0.4881, 0.3369, 0.912], ["O", 0.4486, 0.6371, 0.9154], ["O", 0.3786, 0.2055, 0.9617], ["Al", 0.8374, 0.7416, 0.7481], ["Si", 0.8584, 0.6636, 0.93], ["O", 0.4783, 0.4937, 0.8695], ["O", 0.0531, 0.3825, 0.6824], ["O", 0.5213, 0.9166, 0.7342], ["Al", 0.3036, 0.633, 0.929], ["O", 0.3506, 0.1121, 0.7354], ["Si", 0.056, 0.7681, 0.7924], ["O", 0.812, 0.6758, 0.7128], ["Al", 0.4836, 0.6606, 0.6646], ["Al", 0.4403, 0.218, 0.7643], ["O", 0.8792, 0.969, 0.8385], ["Si", 0.0149, 0.3615, 0.6494], ["Si", 0.8134, 0.1388, 0.9065], ["O", 0.4713, 0.2583, 0.681], ["O", 0.6227, 0.7975, 0.9585], ["Si", 0.6044, 0.928, 0.9446], ["O", 0.0084, 0.7348, 0.6727], ["O", 0.7049, 0.9216, 0.6347], ["O", 0.4569, 0.6355, 0.6272], ["O", 0.965, 0.1869, 0.9176], ["O", 0.6242, 0.6373, 0.6724], ["O", 0.1345, 0.5842, 0.7611], ["O", 0.2386, 0.7386, 0.908], ["Si", 0.5323, 0.5363, 0.7497], ["O", 0.4017, 0.8006, 0.8224], ["O", 0.5878, 0.8345, 0.7822], ["Si", 0.3814, 0.8624, 0.6658], ["O", 0.7057, 0.981, 0.9177], ["O", 0.2424, 0.3139, 0.8993], ["O", 0.1461, 0.807, 0.9627], ["O", 0.3371, 0.5474, 0.6838], ["O", 0.4241, 0.3806, 0.764], ["O", 0.0217, 0.6269, 0.8096], ["Si", 0.5526, 0.8046, 0.749], ["Si", 0.8194, 0.0771, 0.8416], ["O", 0.4487, 0.8971, 0.9363], ["O", 0.9047, 0.54, 0.9213], ["Si", 0.9845, 0.2305, 0.7929], ["O", 0.3736, 0.4728, 0.8187], ["O", 0.6788, 0.6203, 0.7657], ["O", 0.2561, 0.9834, 0.9224], ["O", 0.6502, 0.3524, 0.9571], ["O", 0.1516, 0.4067, 0.6307], ["O", 0.5468, 0.4837, 0.7185], ["O", 0.6671, 0.9925, 0.8264], ["O", 0.9159, 0.9469, 0.6754], ["O", 0.9811, 0.7045, 0.7603], ["O", 0.6492, 0.0407, 0.9702], ["O", 0.1814, 0.8502, 0.7181], ["Al", 0.4994, 0.1502, 0.867], ["O", 0.9555, 0.4707, 0.6401], ["Si", 0.6738, 0.5689, 0.696], ["O", 0.0478, 0.5415, 0.8665], ["Si", 0.3897, 0.3526, 0.8878], ["Si", 0.7653, 0.318, 0.7775], ["O", 0.4124, 0.9835, 0.6909], ["O", 0.3726, 0.2249, 0.8625], ["Al", 0.1302, 0.3188, 0.9258], ["O", 0.8287, 0.6497, 0.6324], ["O", 0.8957, 0.1953, 0.6411], ["O", 0.14, 0.0589, 0.8332]]}, "definitions": "The barrier for holes is the channel's valence edge less the insulator's, and that for electrons is the insulator's conduction edge less the channel's. By our own rule, the glass's valence edge passes over one filled level for every 20 anions, which in oxides usually puts it 0.2 to 0.7 eV under the highest, and with nitrogen can put it further. Its conduction edge passes over up to as many empty levels that are spread over fewer than ten atoms.", "notes_on_the_results": {"known_limit": "Against 12 measured cases on GaN and SiC, ten of this method's conduction edges were within about 0.8 eV, as often high as low. MgO's was about 3 eV too low, and that of an oxide of Al and Ti 1.5 eV too high. So a change in the barrier for electrons between insulators was no better than predicting none. "}, "run_times": ["r²SCAN and HSE06 on the channel's crystal (4 atoms): 11 s on 16 vCPUs (Intel Xeon).", "melt, quench and vibrations of the glass with PET-MAD, 6 runs (112 atoms): 2,626 to 3,510 s each on 4 vCPUs (AMD EPYC).", "r²SCAN relaxation of the glass in the DFT code, 6 runs (112 atoms): 91 to 248 s each on 16 vCPUs (AMD EPYC, Intel Xeon).", "levels of the glass in the DFT code, once with HSE06 and twice with dielectric-dependent PBE0, 6 runs (112 atoms): 170 to 353 s each on 16 vCPUs (AMD EPYC, Intel Xeon).", "melt and quench of the insulator on the channel with PET-MAD, 10 runs (303 atoms): 1,277 to 1,824 s each on 16 vCPUs (AMD EPYC).", "r²SCAN relaxation of the stack in the DFT code, 10 runs (393 atoms): 343 to 1,706 s each on 16 vCPUs (AMD EPYC, Intel Xeon)."]}